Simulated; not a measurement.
{"formula": "C20H15OPS2", "space_group": "P-1", "property": "Bader charges", "method": {"name": "r²SCAN+rVV10, with Bader's analysis of the density", "program": "our DFT code", "known_error": "In our tests on over 100 crystals, our DFT code's and VASP's mean charges of an element differed by 0.01 e in the median, and by about 0.3 e at most, in perchlorates, where our DFT code's match a calculation with all the electrons."}, "notes": ["Sites are numbered by element in the order of the structure's list, and are given only where an element's atoms differ by 0.05 e or more.", "A Bader charge is not an oxidation state: in a salt it's usually smaller, and in an alloy it also counts how the atoms share the space.", "Our own script averages the atoms' charges, and gives any maximum of the density on a bond between two like atoms of a non-metal or metalloid to those atoms.", "The remaining notes are on the crystal's structure and ground state.", "In a crystal of molecules, the gap in r²SCAN+rVV10 was typically 35 to 45% narrower than by G₀W₀ in our tests."], "values": {"mean_charges_e": {"C": -0.17, "H": 0.08, "P": 3.25, "O": -1.52, "S": 0.26}, "charges_of_unlike_sites_e": {"C1": 0.02, "C2": -0.19, "C3": -0.05, "C4": -0.04, "C5": -0.21, "C6": 0.01, "C7": -0.27, "C8": -0.91, "C9": -0.05, "C10": -0.71, "C11": -0.05, "C12": -0.04, "C13": -0.7, "C14": -0.04, "C15": 0.0, "C16": -0.01, "C17": -0.05, "C18": -0.05, "C19": -0.04, "C20": -0.03, "H1": 0.05, "H2": 0.06, "H3": 0.08, "H4": 0.07, "H5": 0.05, "H6": 0.07, "H7": 0.07, "H8": 0.09, "H9": 0.11, "H10": 0.05, "H11": 0.08, "H12": 0.07, "H13": 0.1, "H14": 0.12, "H15": 0.08, "S1": 0.29, "S2": 0.23}, "mean_basin_volumes_Å3": {"C": 11.7, "H": 6.4, "P": 4.9, "O": 18.0, "S": 24.2}}, "structure": {"cell": {"a": 6.161, "b": 8.372, "c": 16.942, "alpha": 79.86, "beta": 83.43, "gamma": 71.66}, "sites": [["C", "2i", -0.0074, 0.3566, 0.1097], ["C", "2i", 0.0519, 0.2417, 0.9907], ["C", "2i", 0.0864, 0.186, 0.5769], ["C", "2i", 0.1285, 0.2902, 0.5074], ["C", "2i", 0.1606, 0.1626, 0.9217], ["C", "2i", 0.153, 0.2747, 0.052], ["C", "2i", 0.2297, 0.6141, 0.9072], ["C", "2i", 0.2432, 0.0295, 0.7968], ["C", "2i", 0.26, 0.6266, 0.6904], ["C", "2i", 0.2669, 0.0817, 0.6227], ["C", "2i", 0.2859, 0.4941, 0.2697], ["C", "2i", 0.3514, 0.2919, 0.4837], ["C", "2i", 0.3658, 0.7378, 0.7104], ["C", "2i", 0.3803, 0.4555, 0.691], ["C", "2i", 0.389, 0.1235, 0.8943], ["C", "2i", 0.4355, 0.049, 0.8235], ["C", "2i", 0.3929, 0.6054, 0.2883], ["C", "2i", 0.4052, 0.3224, 0.2704], ["C", "2i", 0.4917, 0.0809, 0.5982], ["C", "2i", 0.4681, 0.8137, 0.4714], ["H", "2i", -0.0126, 0.3709, 0.4721], ["H", "2i", 0.0385, 0.3935, 0.1619], ["H", "2i", 0.0861, 0.8158, 0.4031], ["H", "2i", 0.082, 0.6755, 0.6756], ["H", "2i", 0.1089, 0.5428, 0.2538], ["H", "2i", 0.2974, 0.3691, 0.6759], ["H", "2i", 0.3369, 0.2384, 0.0554], ["H", "2i", 0.2997, 0.7395, 0.2864], ["H", "2i", 0.3851, 0.5528, 0.874], ["H", "2i", 0.2943, 0.8159, 0.492], ["H", "2i", 0.3201, 0.2372, 0.2552], ["H", "2i", 0.3851, 0.3742, 0.43], ["H", "2i", 0.3649, 0.9997, 0.3674], ["H", "2i", 0.3955, 0.9871, 0.2071], ["H", "2i", 0.5172, 0.1494, 0.9244], ["P", "2i", 0.1861, 0.9539, 0.7117], ["O", "2i", 0.0622, 0.0332, 0.2854], ["S", "2i", -0.0056, 0.8964, 0.1401], ["S", "2i", 0.2432, 0.6861, 0.9943]], "relaxed_in": "r²SCAN+rVV10", "starting_structure": "a measured one from the Crystallography Open Database"}, "ground_state": {"method": "r²SCAN+rVV10", "program": "our DFT code", "energy_above_hull_meV_per_atom": 188, "magnetic_order": "none"}, "notes_on_the_results": {"notes": ["The remaining notes are on the crystal's structure and ground state.", "Its volume ends 6% smaller than in the measured structure from which it began. The calculation leaves out thermal and zero-point expansion."]}, "run_times": {"this_property": ["Our DFT code, r²SCAN+rVV10 single point with Bader charges (78 atoms, 48 k-points): 67 s on 16 vCPUs (Intel Xeon)."]}}